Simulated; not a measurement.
{"formula": "ZrMo2", "space_group": "Fd-3m", "property": "the elastic constants, and the bulk, shear and Young's moduli, in a hybrid", "method": {"name": "small strains in a hybrid, starting from the crystal as relaxed in HSEsol", "program": "dft", "run_in": "HSEsol", "as_run": ["The DFT code strained the relaxed crystal in HSEsol. Its stresses are corrected for a coarse k-mesh by runs of r²SCAN. r²SCAN has next to no gap there, so that correction is rough."], "in_general": "The crystal is strained slightly along each independent direction, in the hybrid that relaxed it and its own magnetic order. Each cell's atoms are relaxed on a coarse k-mesh, and r²SCAN's change of stress on a fine one corrects for that, except in a magnetic or correlated insulator, or where a strain nearly closes r²SCAN's gap. The moduli are Hill's means at 0 K. The DFT code relaxes the crystal and each strained cell's atoms, and gives the stresses. Our own scripts combine them and fit the constants."}, "caution": "Some of these results are doubtful; see the notes after them.", "structure": {"origin_choice": 2, "cell": {"a": 7.513}, "sites": [["Zr", "8a", 0.125, 0.125, 0.125], ["Mo", "16d", 0.5, 0.5, 0.5]], "relaxed_in": "HSEsol", "starting_structure": "a measured one from the Crystallography Open Database"}, "values": {"bulk_modulus_in_GPa": 217, "shear_modulus_in_GPa": 70, "Young's_modulus_in_GPa": 189}, "notes_on_the_results": {"notes": ["The DFT code strained the relaxed crystal in HSEsol. Its stresses are corrected for a coarse k-mesh by runs of r²SCAN. r²SCAN has next to no gap there, so that correction is rough.", "Elastic constants in GPa (atoms relaxed under strains of about 2%): C₁₁ = 297, C₁₂ = 177, C₄₄ = 77.4.", "A polycrystal, by Hill's mean: bulk modulus 217 GPa, shear modulus 69.9 GPa, Young's modulus 189 GPa, Poisson's ratio 0.35.", "With 216 k-points on the coarse mesh in place of 125, the bulk and shear moduli are 217 and 68.7 GPa, and single strains' stiffnesses move by up to 2%.", "Held at the hybrid's lattice and not its own, and with its atoms relaxed, r²SCAN gives a bulk modulus of 223 GPa and a shear modulus of 64.3 GPa."], "on_the_method": {"caveats": ["With 216 k-points on the coarse mesh in place of 125, the bulk and shear moduli are 217 and 68.7 GPa, and single strains' stiffnesses move by up to 2%."]}}, "run_times": {"this_calculation": ["r²SCAN relaxation in a fixed cell for the elastic constants, 3 runs (6 atoms, 13×13×13 k-mesh): from 5 s (1 step) to 31 s (3 steps) on 16 vCPUs, summing to 59 s.", "HSEsol relaxation in a fixed cell for the elastic constants, 2 runs (6 atoms, 5×5×5 k-mesh, 3 steps): 48 to 73 s each on 16 vCPUs.", "r²SCAN single point for the elastic constants, 4 runs (6 atoms): from 5 s (5×5×5 k-mesh) to 13 s (6×6×6 k-mesh) on 4 vCPUs, summing to 36 s.", "r²SCAN single point for the elastic constants, 2 runs (6 atoms, 13×13×13 k-mesh): 7 to 10 s each on 16 vCPUs.", "HSEsol single point for the elastic constants, 2 runs (6 atoms, 6×6×6 k-mesh): 43 to 58 s each on 16 vCPUs (AMD EPYC).", "Together these used 82 vCPU-minutes."]}}